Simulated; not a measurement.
{"formula": "FeCo4", "space_group": "R-3m", "property": "orbital make-up of the electronic states", "method": {"name": "r²SCAN, with Löwdin's projections of the states", "program": "our DFT code", "known_error": "In our tests on 61 crystals, our DFT code and VASP agreed within 0.05 eV on a centre and 1 point on a share nine times in ten, but another choice of orbitals often changes a share by 10 to 60% of itself, and typically moves a centre by 0.1 eV, or by 0.3 for an early metal's d and 0.7 for a metal's p."}, "notes": ["Our DFT code projects the states on free atoms' orbitals, made orthogonal by Löwdin's method, and our own script averages over energy, so counts and shares are approximate.", "A shell's centre is the mean energy of the middle 80% of its filled states, over all its element's atoms, and its marks are the means around their 10% and 90% points. Its count includes its share of the bonds, so a formally empty shell has one too.", "Energies are from the Fermi level, and states are counted down to −12 eV. A shell may have gaps between its marks, so its centre is a mean and needn't be a level. Weight in a distant band can pull a mark far out, and the centre too.", "Densities of states are of both spins, and are converged to about 5%, except beside narrow peaks and in dips. Those at the Fermi level are averaged over about 0.1 eV, so beside a steep edge they take in its tail.", "The rest of the states lies in shells that aren't named, such as most elements' outer s, or in no orbital, as between the atoms. Most metals' empty p shells aren't projected on, so their neighbours' counts and shares take in part of that weight.", "The remaining notes are on the crystal's structure and ground state.", "r²SCAN puts the magnetic metals Cr, Fe and Co too low in energy beside many of their compounds, so one that has been made can seem unstable, most of all where that element is among its competing phases.", "r²SCAN can give a metal moments that are too large, or that the real one lacks, and can choose the wrong order."], "values": {"filled_shells": {"Fe 3d": {"electrons_per_atom": 6.7, "centre_eV": -3.3, "lower_mark_eV": -5.4, "upper_mark_eV": -1.5}, "Co 3d": {"electrons_per_atom": 7.7, "centre_eV": -3.18, "lower_mark_eV": -5.2, "upper_mark_eV": -1.4}}, "states_at_the_fermi_level_per_eV_per_atom": 0.71, "mean_states_per_eV_per_atom_in_ranges_from_the_fermi_level": {"−1.5 to 0 eV": 0.5, "−0.3 to 0 eV": 0.7, "0 to 0.3 eV": 0.84, "0 to 1.5 eV": 1.22}, "shares_at_the_fermi_level_percent": {"Co 3d": 76, "Fe 3d": 10, "the rest": 14}, "states_at_the_fermi_level_per_eV_per_atom_of_its_element": {"Fe 3d": 0.37, "Co 3d": 0.68}}, "structure": {"cell": {"a": 3.981, "c": 12.191}, "sites": [["Fe", "3a", 0, 0, 0], ["Co", "6c", 0, 0, 0.1979], ["Co", "6c", 0, 0, 0.4003]], "relaxed_in": "r²SCAN", "starting_structure": "a calculated one from the Alexandria database"}, "ground_state": {"method": "r²SCAN", "program": "our DFT code", "energy_above_hull_meV_per_atom": 9, "magnetic_order": "ferromagnetic"}, "notes_on_the_results": {"notes": ["Within 1.5 eV of the Fermi level the density of states, per eV and atom and averaged over about 0.1 eV, is highest (2.04) at +1.30 eV. Within 1.5 eV of the Fermi level it is lowest (0.35) at −1.05 eV."]}, "run_times": {"this_property": ["Our DFT code, r²SCAN single point with density of states (5 atoms, 11×11×11 k-mesh, 20×20×20 k-mesh for the density of states, spin-polarised): 34 s on 16 vCPUs (AMD EPYC)."]}}